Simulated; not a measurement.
{"formula": "Mg2CdTe3", "space_group": "Cc", "property": "point defect", "of": {"defect": "Al on Mg's site", "site": ["Mg", "4a", 0, 0.0831, 0]}, "method": {"name": "DD-RSH-CAM supercell at one k-point, with the atoms held where r²SCAN+rVV10 left them after a search in PBEsol, and corrected for its size", "program": "VASP 6.6.1, with our DFT code for the band gap and the permittivities, and pydefect 0.10.1 for the correction", "known_error": "Seventeen donors' levels were 0.19 eV from measured ones on average, but the six deeper than 0.1 eV were 0.4 off and the worst 1.7."}, "notes": ["VASP then ran DD-RSH-CAM on four of the defect's structures and on the perfect cell, with the atoms held. Those are the states that were stable in r²SCAN or might become so, and the hybrid hasn't tested any other charge. The valence-band top is the perfect cell's highest level, moved by r²SCAN's step from its k-point to the true top, and the gap of 3.3 eV is DD-RSH-CAM's by our DFT code. These values leave out spin–orbit coupling, which narrows the ground state's gap by 0.26 eV. DD-RSH-CAM's share of exact exchange falls from 100% at short range to 18% at long range, which is the inverse of the crystal's electronic permittivity, and is half way between at 0.4 Å.", "Only the nearest neighbours are listed, so longer bonds may be left out.", "The remaining notes are on the crystal's structure and ground state.", "The gap in r²SCAN+rVV10 is typically 20 to 30% too narrow, by our tests.", "With spin–orbit coupling a gap in r²SCAN+rVV10 is usually too narrow, so it needn't be nearer the real one than the gap without."], "caution": "Some of these results are doubtful; see the notes after them.", "structure": {"cell": {"a": 7.914, "b": 13.713, "c": 7.921, "beta": 109.45}, "sites": [["Mg", "4a", 0, 0.0831, 0], ["Mg", "4a", 0.0017, 0.2495, 0.5001], ["Cd", "4a", 0.0016, 0.4161, 1.0007], ["Te", "4a", 0.3733, 0.0853, 0.122], ["Te", "4a", 0.3748, 0.2524, 0.6272], ["Te", "4a", 0.3806, 0.4166, 0.1272]], "relaxed_in": "r²SCAN+rVV10", "starting_structure": "a calculated one from the Alexandria database"}, "values": {"host_band_gap_eV": 3.3, "stable_charges": [1, -1], "transition_levels": [{"charges": "+1/-1", "above_valence_band_eV": 2.91, "below_conduction_band_eV": 0.39}]}, "ground_state": {"method": "r²SCAN+rVV10", "program": "our DFT code", "energy_above_hull_meV_per_atom": 2, "magnetic_order": "none"}, "notes_on_the_results": {"notes": ["Charges from +1 to −1 were calculated, in a supercell of 48 atoms whose images lie 12.1 Å apart. There, at one mean-value k-point, away from Γ, VASP relaxed ten defect structures with PBEsol, and then, with r²SCAN+rVV10, the best at each charge that the defect held. A relaxation stops, often at its first step in the second functional, once it is predicted to gain under 4 meV more in the first or 8 meV in the second, and that gain is counted. One that runs out of steps may have up to 50 meV left. The size correction (after Kumagai and Oba) uses a static permittivity of 8.1 to 8.2 by axis. Of two sites it is on the one that is lowest at a charge of +1, by 0.01 eV in PBEsol. Its other charges were started only there, and on another site its levels may differ.", "As the Fermi level rises through the gap, the defect's charge goes from +1 to −1. (+1/−1) lies 2.91 eV above the valence-band top and 0.39 eV below the conduction-band bottom. It takes more than one electron at once (negative U), and there the charge 0 lies 0.17 eV higher.", "Counting from the valence-band top, the study from r²SCAN+rVV10's energies, in HSE06's gap of 2.7 eV, has (+1/0) at 2.49 eV; (0/−1) unsettled at 2.63 eV. That puts (+1/0) 0.22 eV below HSE06's conduction-band bottom. That study's energy at a charge of 0 isn't plain r²SCAN's, whose self-interaction tends to spread a carrier. The trapped electron's energy is taken from its orbital, as calculated in the same structure without that carrier. Not all of that study's levels are settled.", "At a charge of +1, it has 4 Te at 2.65 Å, where Mg had 4 Te at 2.78 Å. At a charge of −1, it has 3 Te at 2.83 Å, 2 Mg at 3.09 Å and 1 Cd at 3.27 Å, where Mg had 4 Te at 2.78 Å (of which 1 Te is now 4.38 Å away), and lies 1.9 Å off the site."]}, "run_times": {"this_property": ["Our DFT code, r²SCAN DFPT permittivity and Born charges with their ground state (12 atoms, 36 k-points, further k-points of its own for the field's response): 88 s on 16 vCPUs (AMD EPYC).", "Our DFT code, RPA@r²SCAN dielectric matrix at one q-point with its ground state (12 atoms, 1 k-point, 1,691 empty bands, 150 eV screening cutoff): 46 s on 16 vCPUs (AMD EPYC).", "Our DFT code, DD-RSH-CAM single point (12 atoms, 3×3×3 k-mesh): 2.1 min on 16 vCPUs (AMD EPYC).", "Our DFT code, DD-RSH-CAM's screened stand-in single point with band energies (12 atoms, 3×3×3 k-mesh, bands at 1 k-point): 2.9 min on 16 vCPUs (AMD EPYC).", "Our DFT code, r²SCAN single point, 2 runs (12 atoms): 36 s (3×3×3 k-mesh) and 56 s (96 k-points) on 4 vCPUs (Intel Xeon Platinum 8488C).", "Our DFT code, r²SCAN single point with band energies, 3 runs (12 atoms): from 12 s (3×3×3 k-mesh, bands at 5 k-points) to 37 s (3×3×3 k-mesh, bands at 80 k-points) on 4 vCPUs (AMD EPYC), summing to 81 s.", "Our DFT code, HSE06 single point with band energies (12 atoms, 3×3×3 k-mesh, bands at 1 k-point): 86 s on 16 vCPUs (AMD EPYC).", "Our DFT code, r²SCAN DFPT Γ-point phonons, permittivity and Born charges with their ground state (12 atoms, 36 k-points, further k-points of its own for the field's response): 77 s on 16 vCPUs (AMD EPYC).", "pydefect, finite-size charge corrections, 18 runs: 2 to 3 s each on 4 vCPUs, summing to 47 s.", "Its runs, timed or not, include those on the perfect crystal, and the semilocal search for the defect's structures."]}}